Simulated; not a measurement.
{"reaction": "NiCl2 + SiH4 → NiHCl + SiH3Cl", "what": "Exchange of Cl in nickel dichloride with SiH4, giving the hydride and SiH3–Cl, in the gas", "about": "Each species is calculated as one uncharged molecule in vacuum, in its lowest form found, whatever its form in a real solid, liquid or vapour. Molecules are chosen to fill series, and some have never been made.", "series": ["Exchange of X in NiX2 with SiH4, giving the hydride and SiH3–X, in the gas", "Exchange of Cl in NiCl2 with a co-reactant, in the gas"], "method": {"program": "The DFT code, in Gaussian basis sets, with all electrons and scalar relativity (X2C).", "structures": "Shapes, conformers and spins were searched with the learned potential OrbMol-v2. The lowest few of each spin were then relaxed in PBE0-D3(BJ), which also gave the harmonic vibrations. That used x2c-TZVPPall on C and H, and the energies' basis on other atoms.", "energies": "Single points on those structures, each with a search for lower electronic states, in x2c-TZVPPall (quadruple zeta from K on) with added diffuse functions, and with no counterpoise correction. Open shells are unrestricted, and so is a singlet where that lowers it. Each species has the spin that is lowest in ωB97M-V, which is the main method. ωB97M(2) is a double hybrid. Its second-order term can fail badly for a partly filled d shell, above all in the first row.", "CCSD(T)": "On restricted Hartree–Fock orbitals, in x2c-TZVPPall, plus MP2's change on going to x2c-QZVPPall with added diffuse functions. Hf to Hg instead have cc-pwCVTZ-PP and cc-pwCVQZ-PP, with core potentials. The valence is correlated, with any shells just under it, and the rest is frozen. It isn't extrapolated to a complete basis. Where CCSD(T)'s reference wasn't Hartree–Fock's lowest determinant, both runs of MP2 kept that reference, by maximum overlap. ", "thermal_terms": "An ideal gas at 1 bar, of rigid rotors with PBE0-D3(BJ)'s unscaled harmonic vibrations. The entropy of modes under about 100 cm⁻¹ is damped by Grimme's formula. Only one conformer counts, so entropies and free energies of floppy molecules are rough. All the methods share these terms, and the spin–orbit shift.", "charges_and_bond_orders": "Intrinsic charges and spin populations come from the DFT code's own form of intrinsic atomic orbitals, and bond orders are Wiberg–Mayer indices in similar orbitals.", "spin_orbit_coupling": "Only degenerate radicals' first-order lowering is counted, from their PBE0 orbitals, or for a free atom from the DFT code's built-in PBE atom."}, "check_against_measurements": "This reaction counts as unchecked, as the check had too few cases like it. On 30 measured exchange enthalpies (nearly all the mean, per ligand, of replacing all of a centre's halides, methyls or hydrides with HF or water), ωB97M-V is off by a mean of 5 kJ/mol (11%), and passes the marks that were set beforehand.", "check_of_the_search": "Of 139 random reactions that were searched again, with 2.5 times the effort and other random starts, 0 of 263 species and 2 of 32 saddles came out over 4 kJ/mol lower. The largest fall in a barrier was 41 kJ/mol (13%). The reaction enthalpies moved by a mean of 0.1 kJ/mol (0.04%). That leaves out 1 whose repeat hadn't ended.", "doubts": ["Some of these results are doubtful; see the notes after them."], "products_less_reactants": {"enthalpy_at_298_K_kJ_per_mol": {"ωB97M-V": 59.2, "PBE0-D3(BJ)": 63.8, "r²SCAN-D4": 72.9, "ωB97M(2)": 68.7, "CCSD(T)": 65.6}, "agreement": "The 5 values agree on its sign. They span 14 kJ/mol, or 23% of ωB97M-V's.", "its_parts_kJ_per_mol": {"ωB97M-V electronic energy": 63.9, "spin–orbit shift": 0.2, "PBE0-D3(BJ) zero-point energy": -3.2, "heating to 298 K": -1.7}, "PBE0-D3(BJ)_entropy_at_298_K_J_per_mol_K": 30, "ωB97M-V_Gibbs_energy_at_1_bar_kJ_per_mol": {"298 K": 50, "500 K": 43, "700 K": 35}, "D3(BJ)_dispersion's_part_of_PBE0's_value_kJ_per_mol": -0.5}, "barrier": {"path": "One step, in the reactant's spin, in which one molecule of silane passes a hydrogen to the centre and takes the ligand, through a four-membered ring. No other mechanism was searched, and one may be faster. Oxidative addition followed by reductive elimination, a common path on a centre with d electrons to spare, wasn't searched.", "search": "It's the lowest found in 16 tries with the learned potential OrbMol-v2, refined in PBE0-D3(BJ). It was followed downhill to both sides in PBE0-D3(BJ) too.", "check_against_measurements": "This kind of step is unchecked, as the check had no such case. A check on 9 measured activation energies (of β-hydride elimination from alkyls of B, Al and Ga, and of the decay of SiH4, Si2H6 and GeH4) missed its marks, as only 5 gave a saddle in PBE0. With ωB97M-V added for such saddles, 9 of the same cases give one, and ωB97M-V is off by a mean of 10 kJ/mol (6.3%), and most on Si2H6, whose saddle lies under its products. Its changes between like molecules are 83% off, and too few are clear for a verdict.", "notes": ["In enthalpy the saddle lies below the separate products, so parting those takes more than this barrier."], "from_the_separate_reactants_to_the_saddle_without_tunnelling": {"enthalpy_at_298_K_kJ_per_mol": {"ωB97M-V": 56.3, "PBE0-D3(BJ)": 45.5, "r²SCAN-D4": 45.3, "ωB97M(2)": 55.3, "CCSD(T)": 65.2}, "agreement": "The 5 values agree on its sign. They span 20 kJ/mol, or 35% of ωB97M-V's.", "its_parts_kJ_per_mol": {"ωB97M-V electronic energy": 55.8, "spin–orbit shift": 0.2, "PBE0-D3(BJ) zero-point energy": 3.2, "heating to 298 K": -2.8}, "PBE0-D3(BJ)_entropy_at_298_K_J_per_mol_K": -107, "ωB97M-V_Gibbs_energy_at_1_bar_kJ_per_mol": {"298 K": 88, "500 K": 111, "700 K": 134}, "D3(BJ)_dispersion's_part_of_PBE0's_value_kJ_per_mol": -10.3}, "saddle_in_PBE0-D3(BJ)": {"imaginary_wavenumber_cm⁻¹": 178, "breaking": [{"bond": "Si–H", "length_Å": 1.727, "order": 0.47}, {"bond": "Ni–Cl", "length_Å": 2.216, "order": 0.37}], "forming": [{"bond": "Ni–H", "length_Å": 1.593, "order": 0.33}, {"bond": "Cl–Si", "length_Å": 2.363, "order": 0.49}], "moving_hydrogen's_intrinsic_charge_e": -0.28, "centre's_intrinsic_charge_e": 1.07, "atoms_Å": "Ni 0.000 0.000 0.000; Cl -1.312 1.239 1.040; Cl 0.751 -1.174 -1.723; Si 2.487 -1.396 -0.135; H 1.345 -0.434 0.733; H 3.082 -2.300 -1.159; H 2.428 -2.247 1.082; H 3.399 -0.232 -0.054"}}, "rates": {"method": "Transition-state theory for this one path, with no tunnelling or recrossing, for a free precursor molecule in 100 Pa of the co-reactant. It's capped where the step or its reverse would outrun the collisions of hard spheres 5 Å across. Oxidative addition followed by reductive elimination, a common path on a centre with d electrons to spare, wasn't searched. It's the forward rate alone, in the high-pressure limit, so a small molecule at a reactor's pressure can be far slower, and a surface far faster. The rates aren't checked against measurements, and an error of 10 kJ/mol changes one 8-fold at 300 °C. The methods share their entropies, whose error can be tenfold too, and isn't in the spread.", "200 °C": {"log10_of_the_rate_per_s": {"ωB97M-V": -1.9, "PBE0-D3(BJ)": -0.7, "r²SCAN-D4": -0.7, "ωB97M(2)": -1.8, "CCSD(T)": -2.9}, "spread_across_methods_in_powers_of_ten": 2.2, "in_ωB97M-V": {"set_by": "the saddle", "ΔH_kJ_per_mol": 56, "log10_of_the_prefactor_of_exp(−ΔH/RT)_per_s": 4.3}}, "300 °C": {"log10_of_the_rate_per_s": {"ωB97M-V": -0.8, "PBE0-D3(BJ)": 0.2, "r²SCAN-D4": 0.2, "ωB97M(2)": -0.7, "CCSD(T)": -1.6}, "spread_across_methods_in_powers_of_ten": 1.8, "in_ωB97M-V": {"set_by": "the saddle", "ΔH_kJ_per_mol": 57, "log10_of_the_prefactor_of_exp(−ΔH/RT)_per_s": 4.4}}, "400 °C": {"log10_of_the_rate_per_s": {"ωB97M-V": 0.0, "PBE0-D3(BJ)": 0.9, "r²SCAN-D4": 0.9, "ωB97M(2)": 0.1, "CCSD(T)": -0.7}, "spread_across_methods_in_powers_of_ten": 1.5, "in_ωB97M-V": {"set_by": "the saddle", "ΔH_kJ_per_mol": 57, "log10_of_the_prefactor_of_exp(−ΔH/RT)_per_s": 4.4}}}, "species": [{"species": "NiCl2", "name": "nickel dichloride", "formula": "Cl2Ni", "spin": "triplet", "⟨S²⟩_in_ωB97M-V": 2.007, "spins_tried": ["singlet", "triplet"], "electronic_energies_of_other_low_spins_over_this_one_kJ_per_mol": {"broken-symmetry singlet (a mixture of spins, with ⟨S²⟩ = 1.00 in ωB97M-V)": {"ωB97M-V": 66.2, "PBE0-D3(BJ)": 56.2, "r²SCAN-D4": 55.9, "ωB97M(2)": 49.9}}, "starts_relaxed": {"by the learned potential": 14, "by DFT, until clearly higher": 7}, "in_PBE0-D3(BJ)": {"bonds_to_the_centre": [{"ligand": "Cl", "count": 2, "distances_Å": {"Ni–Cl": 2.054}, "bond_order": 0.73, "relaxed_force_constant_N_per_m": 266, "ligand's_intrinsic_charge_e": -0.55}], "angles_degrees": {"Cl–Ni–Cl": [180]}, "centre's_charge_e": {"intrinsic": 1.11, "Bader": 1.05}, "centre's_intrinsic_spin_population": 1.67, "dipole_moment_D": 0.0, "highest_filled_level_eV": -9.29, "orbital_gap_eV": 4.77, "zero_point_energy_kJ_per_mol": 6.3, "entropy_at_298_K_J_per_mol_K": 284, "strongest_harmonic_infrared_bands_[cm⁻¹,km/mol]": [[526, 133]], "atoms_Å": "Ni 0.000 0.000 0.000; Cl -1.714 0.454 1.037; Cl 1.713 -0.454 -1.037"}}, {"species": "SiH4", "name": "silane", "formula": "H4Si", "smiles": "[SiH4]", "spin": "singlet"}, {"species": "NiHCl", "name": "chlorohydridonickel", "formula": "HClNi", "spin": "triplet", "⟨S²⟩_in_ωB97M-V": 2.006, "spins_tried": ["singlet", "triplet"], "electronic_energies_of_other_low_spins_over_this_one_kJ_per_mol": {"broken-symmetry singlet (a mixture of spins, with ⟨S²⟩ = 0.80 in ωB97M-V)": {"ωB97M-V": 49.5, "PBE0-D3(BJ)": 50.9, "r²SCAN-D4": 46.9, "ωB97M(2)": 26.2}}, "starts_relaxed": {"by the learned potential": 18, "by DFT, until clearly higher": 6}, "in_PBE0-D3(BJ)": {"bonds_to_the_centre": [{"ligand": "H", "count": 1, "distances_Å": {"Ni–H": 1.51}, "bond_order": 0.73, "relaxed_force_constant_N_per_m": 218, "ligand's_intrinsic_charge_e": -0.39}, {"ligand": "Cl", "count": 1, "distances_Å": {"Ni–Cl": 2.105}, "bond_order": 0.55, "relaxed_force_constant_N_per_m": 228, "ligand's_intrinsic_charge_e": -0.65}], "angles_degrees": {"Cl–Ni–H": [152]}, "centre's_charge_e": {"intrinsic": 1.04, "Bader": 0.91}, "centre's_intrinsic_spin_population": 1.83, "dipole_moment_D": 2.24, "highest_filled_level_eV": -8.61, "orbital_gap_eV": 4.4, "zero_point_energy_kJ_per_mol": 16.0, "entropy_at_298_K_J_per_mol_K": 268, "strongest_harmonic_infrared_bands_[cm⁻¹,km/mol]": [[307, 54], [423, 66], [1945, 219]], "atoms_Å": "Ni 0.000 0.000 0.000; H -1.337 0.164 0.683; Cl 1.336 -1.048 -1.244"}}, {"species": "SiH3Cl", "name": "chlorosilane", "formula": "H3ClSi", "spin": "singlet", "starts_relaxed": {"by the learned potential": 16, "by DFT, until clearly higher": 3}, "in_PBE0-D3(BJ)": {"bonds_to_the_centre": [{"ligand": "H", "count": 3, "distances_Å": {"Si–H": 1.48}, "bond_order": 0.94, "relaxed_force_constant_N_per_m": 290, "ligand's_intrinsic_charge_e": -0.12}, {"ligand": "Cl", "count": 1, "distances_Å": {"Si–Cl": 2.055}, "bond_order": 0.91, "relaxed_force_constant_N_per_m": 284, "ligand's_intrinsic_charge_e": -0.34}], "angles_degrees": {"Cl–Si–H": [108], "H–Si–H": [110]}, "centre's_charge_e": {"intrinsic": 0.7, "Bader": 2.76}, "dipole_moment_D": 1.29, "highest_filled_level_eV": -9.04, "orbital_gap_eV": 8.58, "zero_point_energy_kJ_per_mol": 68.4, "entropy_at_298_K_J_per_mol_K": 251, "strongest_harmonic_infrared_bands_[cm⁻¹,km/mol]": [[548, 68], [654, 44], [940, 341], [2242, 52], [2255, 182]], "atoms_Å": "Si 0.000 0.000 0.000; H 1.077 -0.801 -0.624; H 0.398 1.422 0.091; H -0.330 -0.532 1.341; Cl -1.676 -0.131 -1.182"}}], "notes_on_the_results": {"doubts": ["The DFT code warned of NiCl2 in CCSD(T) (reference not lowest), so that method's value is less sure.", "CCSD(T) is unsure for NiHCl, whose T1 diagnostic is 0.043.", "The DFT code warned of NiHCl in ωB97M-V (unstable start), so that method's value is less sure.", "The DFT code warned of NiHCl in ωB97M(2) (unstable start), so that method's value is less sure.", "The DFT code warned of NiHCl in r²SCAN-D4 (unstable start), so that method's value is less sure.", "The DFT code warned of the saddle in CCSD(T) (other roots), so that method's value is less sure."]}, "run_times": ["search over shapes, conformers and spins, with the learned potential OrbMol-v2, 4 runs (3 to 5 atoms): 10 to 20 s each on 4 vCPUs (AMD EPYC).", "PBE0-D3(BJ) relaxations and vibrations, in the DFT code, 4 runs (3 to 5 atoms): 10 to 970 s each on 4 vCPUs (AMD EPYC).", "single points in four functionals, with PBE0's charges and bond orders, in the DFT code, 7 runs (3 to 8 atoms): 12 to 148 s each on 4 vCPUs (AMD EPYC).", "CCSD(T) in a triple-zeta basis, and MP2 in a quadruple-zeta one, in the DFT code, 5 runs (3 to 5 atoms): 5 to 153 s each on 4 vCPUs (AMD EPYC, Intel Xeon).", "search for the saddle point, with the learned potential OrbMol-v2 (8 atoms): 62 s on 4 vCPUs (AMD EPYC).", "PBE0-D3(BJ) saddle search and vibrations, in the DFT code (8 atoms): 627 s on 4 vCPUs (AMD EPYC).", "CCSD(T) in a triple-zeta basis, and MP2 in a quadruple-zeta one, in the DFT code (8 atoms): 376 s on 8 vCPUs (AMD EPYC)."]}